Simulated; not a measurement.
{"formula": "Y12Ni6In", "space_group": "Im-3", "property": "magnetic ground state among collinear orders", "method": {"name": "r²SCAN", "program": "dft", "known_error": "On metals of V to Ni other than oxides and halides in our tests, it told rightly whether a magnet has a net moment or is an antiferromagnet in 82 of 96, made strong magnets' net moments 14% too large on average, and gave moments to 13 of 22 that have no magnetic order. Its competing phases and elements may have used any of our builds. Put on one zero, their energies agreed within 0.13 meV per atom in nine of ten, but about one magnetic run in fifty ended in another state."}, "notes": ["The moments are spins alone, and a site's is that within a sphere whose radius is about 0.4 of its atom's shortest bond."], "caution": "Some of these results are doubtful; see the notes after them.", "values": {"magnetic_order": "ferromagnetic", "kind_of_order_is_decided_in_this_method": false, "net_moment_μB_per_formula_unit": 1.92, "magnetisation_T": 0.048, "site_moments_μB": {"Y": 0.03, "Ni": 0.09}, "spin_polarisation_at_fermi_level_percent": -6, "list_of_orders": [{"order": "parallel spins", "energy_meV_per_magnetic_atom": 0}, {"order": "no moments", "energy_meV_per_magnetic_atom": 5.6}]}, "structure": {"cell": {"a": 9.732}, "sites": [["Y", "24g", 0, 0.1885, 0.3034], ["Ni", "12e", 0.1201, 0, 0.5], ["In", "2a", 0, 0, 0]], "relaxed_in": "r²SCAN", "starting_structure": "a calculated one from the Materials Project"}, "ground_state": {"method": "r²SCAN", "program": "dft", "energy_above_hull_meV_per_atom": 0}, "notes_on_the_results": {"notes": ["By their coarse meshes of k-points, the list's energies can be several meV off.", "The polarisation is averaged over about 0.1 eV, and is negative since it favours the minority spin.", "The magnetic order is undecided, since a rougher run with opposed spins, which are slight within the atomic spheres, ended near or below parallel spins and wasn't followed up. The values are for the lowest of the other states. DFT often gives a metal weak moments that the real one lacks, so this one's may not be real.", "No state is clearly lower than this one, of those found from eight collinear starts. The list's distances and energies, per Ni, are from rougher runs with fewer k-points, on the structure relaxed from parallel spins. With the full k-points, and relaxed only where that promised a gain, the best other state lies 5.0 meV per Ni higher. Most of the moment lies outside the spheres of the atoms that count as magnetic, so these energies aren't couplings between those atoms' spins. One rougher run, whose opposed spins are slight within the atomic spheres, ended 3.0 meV per Ni above parallel spins, and isn't counted among the other states. So parallel spins may lead by less or not at all."]}}